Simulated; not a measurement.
{"formula": "Ba2Cu2RhF12", "space_group": "P-1", "property": "magnetic ground state among collinear orders", "method": {"name": "r²SCAN+U (U = 3 eV on Cu)", "program": "dft", "known_error": "It can choose the wrong order, or give one to a crystal that really has none, and on three antiferromagnets of divalent Cu in our tests, r²SCAN with a U made the strongest coupling 1.3 to 1.9 times the measured one. Its competing phases and elements may have used one too. Put on one zero, their energies agreed within 0.13 meV per atom in nine of ten, but about one magnetic run in fifty ended in another state."}, "notes": ["The moments are spins alone, and a site's is that within a sphere whose radius is about 0.4 of its atom's shortest bond. That holds only a third to three quarters of a 4d or 5d ion's spin.", "A label such as F1 counts that element's sites, in the structure's order.", "Where Cu is beyond divalent, the gap and the moments can be false: r²SCAN with a U gave both to LaCuO₃, whose films are paramagnetic metals (Wang et al., arXiv:2504.07369, 2025)."], "caution": "Some of these results are doubtful; see the notes after them.", "values": {"magnetic_order": "antiferromagnetic", "kind_of_order_is_decided_in_this_method": false, "net_moment_μB_per_formula_unit": 0.0, "site_moments_μB": {"Cu": [0.81, -0.81], "Rh": [0.52, -0.52], "F1": [0.07, -0.07], "F3": [0.06, -0.06], "F4": [0.06, -0.06], "F5": [0.06, -0.06], "F6": [0.06, -0.06]}, "list_of_orders": [{"order": "the ground state's order (spins opposed in none of the Cu–Cu pairs at 3.00 Å, none of the Cu–Rh pairs at 3.58 Å and all at 5.54 Å)", "energy_meV_per_magnetic_atom": -0.5}, {"order": "spins opposed in all of the Cu–Cu pairs at 3.00 Å, none of the Cu–Rh pairs at 3.58 Å and all at 5.54 Å", "energy_meV_per_magnetic_atom": -0.1}, {"order": "spins opposed in all of the Cu–Cu pairs at 3.00 Å, none of the Cu–Rh pairs at 3.58 Å and none at 5.54 Å", "energy_meV_per_magnetic_atom": 0.0}, {"order": "parallel spins", "energy_meV_per_magnetic_atom": 0}, {"order": "Cu opposed to Rh (spins opposed in none of the Cu–Cu pairs at 3.00 Å, all of the Cu–Rh pairs at 3.58 Å and all at 5.54 Å)", "energy_meV_per_magnetic_atom": 12.7}]}, "structure": {"cell": {"a": 5.36, "b": 7.012, "c": 7.312, "alpha": 65.37, "beta": 70.04, "gamma": 72.52}, "sites": [["Ba", "2i", 0.2185, 0.2927, 0.2838], ["Cu", "2i", 0.4496, 0.714, 0.3343], ["Rh", "1a", 0, 0, 0], ["F", "2i", 0.0315, 0.7224, 1.0005], ["F", "2i", 0.0947, 0.8905, 0.2666], ["F", "2i", 0.232, 0.4551, 0.5607], ["F", "2i", 0.3347, 0.8441, 0.535], ["F", "2i", 0.3707, 1.0009, 0.8585], ["F", "2i", 0.474, 0.4071, 0.8662]], "relaxed_in": "r²SCAN+U (U = 3 eV on Cu)", "starting_structure": "a guess, made by putting other elements into another crystal's structure, and relaxing or resizing it with learned potentials"}, "ground_state": {"method": "r²SCAN+U", "program": "dft", "energy_above_hull_meV_per_atom": 6}, "notes_on_the_results": {"notes": ["By their coarse meshes of k-points, the list's energies can be several meV off.", "The magnetic order is undecided, since the lowest states are too close to rank with confidence. One of them has a net moment of 3.0 μB per formula unit, and the values are for another. Spins are parallel out to 5.36 Å, and opposed in all of the Cu–Rh pairs at 5.54 Å and in all of the Cu–Cu pairs at 5.71 Å. The spins form alternating (011) layers, 5.6 Å apart.", "This is the lowest state found from 20 collinear starts. The list's distances and energies, per Cu or Rh atom, are from rougher runs with fewer k-points, on the structure relaxed from parallel spins. With the full k-points, and relaxed only where that promised a gain, this state lies 0.5 meV per Cu or Rh atom below parallel spins. Relaxing this order promised next to no gain, so its structure is the one to which the parallel start relaxed. In the rougher runs, an opposed order at +1.3 meV per Cu or Rh atom has a gap in r²SCAN+U that is 0.07 eV wider than parallel spins'. The list leaves out further states, from +0.9 up.", "The electrons with a U may settle in several states, and this is the lowest that a search found in this cell.", "The crystal has moments on Rh, which has no U, and in our tests on such compounds the gap in r²SCAN+U was typically a third of HSE06's.", "The ground state leaves out spin–orbit coupling, which is strong on Rh, and can change or remove the moments, and with them the order and any gap."]}}